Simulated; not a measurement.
{"step": "Ir(MeCp)(cod)* → Ir(cyclo[CCH2CH2CHCHCH2CH2CH])(MeCp)* + H*", "abbreviations": {"MeCp": "methylcyclopentadienyl, C6H7", "cod": "1,5-cyclooctadiene, C8H12"}, "face": "Ir(111)", "about": "Part of a network of reactions for the thermal atomic layer deposition of Ir on itself. The slab was cut from the crystal at rev-vdW-DF2's lattice (a = 3.859 Å), and is 11.1 Å thick, with its lowest 67% of atoms held. In rev-vdW-DF2's tests of this slab with Cl, CO and an adatom, a finer k-mesh than the energies' moved an energy of adsorption by up to 0.02 eV (1.0%), a wider cell (where the site was the same) by 0.05 eV (2.3%), and more held layers by 0.06 eV (2.9%), where the percentages are of those energies' mean size.", "method": "Plane-wave PAW DFT in our DFT code. rev-vdW-DF2 made the structures and vibrations, from starts that learned potentials proposed, and r²SCAN+rVV10, optB88-vdW and RPBE are single points on those structures. optB88-vdW is close kin to rev-vdW-DF2, so their agreement shows little, and RPBE has no dispersion, so it binds large fragments too weakly. A star marks what is adsorbed. Each fragment is alone in its cell on a clean face, where a film that grows is crowded and rough. Energies are electronic, with no zero-point energy unless they say so. The slab is Ir150, with its lowest 100 atoms held, in a cell of 1.61 nm² by 30 Å, with a dipole correction. Its k-mesh is 2×2 shifted for structures and 3×3 shifted for energies, which are extrapolated from a Gaussian smearing of 0.2 eV. Each energy had a search for lower electronic states. rev-vdW-DF2's also tested for a magnet, and the other methods have spin only where it found one. Wavenumbers are with the slab held still, so by the reduced mass the stretch of a bond to one of its atoms is too low, by up to about half where that atom is much the lighter. Reactants and products are each at their lowest found, and apart, from runs that aren't among those timed here. For a metal complex that any cycle doses, a whole silane, H2, O2, O3 and N2O, that is only among the forms in which it lands from the gas. Free molecules and solids were relaxed in rev-vdW-DF2 too, in cells and meshes of their own, and each method has one cutoff for them and the slab. Atoms count as bonded within 1.22 times the sum of their covalent radii plus 0.1 Å, and hollows of different stacking aren't told apart.", "search": "The learned potential PET-MAD began 18 scans and 40 guesses with the bonds half made, and refined the lowest, which it also tried at 24 other places. Another learned potential climbed from 32 copies of the lowest tops. DFT tried 2 of the lowest paths, and a lower one may exist. Moves between sites and conformers are taken to be faster than the step. One calculator jumped between all these structures, which is the likely cause of any warning on its trajectory's energy.", "known_errors": ["Against 15 barriers of small molecules on Ru, Rh, Ir and NiAl, derived from measurements (three are those of functionals that match molecular beams, one of them RPBE), the mean absolute error was 0.41 eV (46% of the mean size) in rev-vdW-DF2, 0.50 (55%) in r²SCAN+rVV10, 0.35 (39%) in optB88-vdW and 0.16 (18%) in RPBE. On average rev-vdW-DF2 put the 7 from the gas 0.56 eV (77%) too low, the 5 splittings on the surface 0.29 eV (31%) too low and the 3 recombinations 0.28 eV (22%) too high. In rev-vdW-DF2, 29 differences between them of over 0.2 eV (0.87 on average) were 58% off, and 86% had the right sign. So rev-vdW-DF2 missed our pass mark (0.2 eV and 25%, with differences under 50% off and 85% right in sign). RPBE met it. Trends between faces are barely tested. No measured case had a halogen, a precursor or a large ligand, or was on Mo or a silicide.", "In all 26 whole reactions that were checked against tabulated enthalpies (of metal halides, carbonyls and RuO₄), all four methods put the way from the gaseous precursor to the film too far uphill, by a mean 1.6 to 1.9 eV a molecule (47% to 57% of the mean size). Their spread doesn't show this error, and how it's shared among the steps is unknown.", "A random 162 steps were searched again on PET-MAD alone, about three times as hard and from another seed. In rev-vdW-DF2 its top was over 0.1 eV lower (about 14% of a typical barrier) in 24, and that much higher in 11. Only 10 of the lower ones were converged saddles that lead to the products, and those were at most 0.5 eV lower.", "As a test of the program alone, VASP made r²SCAN+rVV10 single points on the same structures for 1099 steps of smaller fragments without spin. Its barriers differed from our DFT code's by a mean 0.004 eV (0.6% of their mean size), and by at most 0.03."], "outcome": "In DFT a rough band between a minimum of the reactants and one of the products showed no saddle above both, so the top is the highest minimum on it.", "top_above_the_reactants_eV": {"r²SCAN+rVV10": 0.13, "optB88-vdW": 0.55, "RPBE": 1.57}, "top_above_the_free_molecule_eV": {"r²SCAN+rVV10": -1.52, "optB88-vdW": -0.82, "RPBE": 2.01, "signs": "differ, but only by RPBE's"}, "reaction_energy_eV": {"rev-vdW-DF2": -2.64, "r²SCAN+rVV10": -3.0, "optB88-vdW": -2.48, "RPBE": -1.18, "range": "1.82 eV, 78% of their mean size (0.52 eV without RPBE)", "signs": "agree"}, "rates": {"about": "By transition-state theory, at kT/h over the highest in free energy of the top and the two sides, with no tunnelling, diffusion or count of equivalent paths. Where two fragments meet, a constant is per site, and is to be multiplied by both coverages. The adsorbate's atoms vibrate harmonically on a rigid slab, with imaginary modes and those under 50 cm⁻¹ raised to that, which understates the entropy of what is loosely bound.", "°C": [200, 300, 400], "forward": {"rev-vdW-DF2_zero_point_change_to_the_top_eV": -0.14, "rev-vdW-DF2_prefactor_over_the_top_at_300_°C_per_s": "9.1e+11", "log10_rate_constant_per_s": {"rev-vdW-DF2": [10.0, 10.4, 10.7], "r²SCAN+rVV10": [12.0, 12.0, 12.1], "optB88-vdW": [7.5, 8.3, 8.9], "RPBE": [-3.4, -0.6, 1.3], "range": [15.4, 12.6, 10.8], "range_without_RPBE": [4.5, 3.7, 3.2]}}, "backward": {"rev-vdW-DF2_zero_point_change_to_the_top_eV": -0.06, "rev-vdW-DF2_prefactor_over_the_top_at_300_°C_per_s": "4.7e+13", "log10_rate_constant_per_s": {"rev-vdW-DF2": [-17.2, -11.8, -7.9], "r²SCAN+rVV10": [-19.1, -13.3, -9.2], "optB88-vdW": [-18.0, -12.4, -8.5], "RPBE": [-15.0, -9.9, -6.4], "range": [4.1, 3.4, 2.8], "range_without_RPBE": [1.9, 1.5, 1.3]}}, "from_the_gas": {"about": "Of an ideal gas that is trapped at every collision, and then either leaves or takes this step, on 15 sites a nm².", "collisions_per_site_and_s_at_10_Pa": [4100.0, 3800.0, 3500.0], "log10_chance_per_collision": {"rev-vdW-DF2": [0.0, 0.0, 0.0], "r²SCAN+rVV10": [0.0, 0.0, 0.0], "optB88-vdW": [0.0, 0.0, 0.0], "RPBE": [-26.0, -22.4, -19.9], "range": [26.0, 22.4, 19.9], "range_without_RPBE": [0.0, 0.0, 0.0]}}}, "in_rev-vdW-DF2": {"apart": {"Ir(MeCp)(cod)*": "C to 1 Ir", "Ir(cyclo[CCH2CH2CHCHCH2CH2CH])(MeCp)*": "Ir to 4 Ir; C to 1 Ir (×5)", "H*": "H to 1 Ir"}, "along_the_path": {"before": {"eV_against_the_top_on_the_structures_mesh": 0.0, "parting_C15–H16_Å": 1.27, "bonded": "Ir to 1 Ir; C to 1 Ir (×4); H to 1 Ir"}, "top": {"eV_against_the_top_on_the_structures_mesh": 0.0, "parting_C15–H16_Å": 1.27, "bonded": "Ir to 1 Ir; C to 1 Ir (×4); H to 1 Ir"}, "after": {"eV_against_the_top_on_the_structures_mesh": -1.07, "parting_C15–H16_Å": 2.67, "bonded": "Ir to 2 Ir; C to 1 Ir (×4); H to 3 Ir"}}, "at_the_top": {"bonds_to_the_slab_Å": {"Ir1–Ir(s)": [2.91], "C11–Ir(s)": [2.2], "C13–Ir(s)": [2.09], "C15–Ir(s)": [2.16], "H16–Ir(s)": [1.86], "C17–Ir(s)": [2.11]}, "own_bonds_Å": {"Ir1–C6": 2.38, "C2–C6": 1.49, "Ir1–C7": 2.1, "C6–C7": 1.43, "Ir1–C9": 2.18, "C7–C9": 1.45, "C9–C11": 1.49, "C6–C13": 1.5, "C11–C13": 1.52, "Ir1–C15": 2.23, "Ir1–H16": 1.9, "C15–H16": 1.27, "Ir1–C17": 2.31, "C15–C17": 1.48, "Ir1–H18": 1.85, "C17–H18": 1.23, "C17–C19": 1.53, "C19–C22": 1.54, "Ir1–C25": 2.17, "C22–C25": 1.51, "Ir1–C27": 2.21, "C25–C27": 1.43, "C27–C29": 1.52, "C15–C32": 1.52, "C29–C32": 1.54}, "bader_charge_e": 0.16, "bader_charges_e": {"Ir1": 0.45, "C2": 0.03, "C6": -0.05, "C7": -0.1, "C9": -0.09, "C11": -0.1, "C13": -0.09, "C15": -0.23, "C17": -0.18, "C19": 0.05, "C22": 0.05, "C25": -0.07, "C27": -0.08, "C29": 0.05, "C32": 0.06}, "work_function_eV": {"clean": 5.75, "with_it": 4.03}, "d_band_centre_of_the_bonded_atoms_when_clean_eV": -2.13, "largest_move_of_a_slab_atom_Å": 0.2, "wavenumbers_cm-1": "35 50 75 96 104 121 136 169 171 174 196 198 244 259 283 299 308 321 347 365 377 428 454 469 505 586 594 599 611 654 666 688 747 775 789 811 824 848 853 867 884 886 895 928 938 942 962 967 979 983 986 992 1006 1033 1035 1047 1080 1124 1149 1163 1177 1182 1204 1209 1217 1221 1234 1265 1276 1295 1304 1309 1321 1351 1354 1378 1400 1412 1416 1429 1433 1438 1458 1481 1793 2811 2849 2852 2901 2917 2931 2945 2957 2961 2961 2987 2998 3003 3017 3032 3065 3089", "structure_Å": "Ir1 0.00 0.00 2.87; C2 3.26 -0.69 3.41; H3 3.62 -0.09 2.56; H4 4.04 -1.46 3.58; H5 3.21 -0.04 4.30; C6 1.96 -1.34 3.11; C7 0.89 -1.50 4.04; H8 0.92 -1.27 5.11; C9 -0.21 -2.13 3.33; H10 -1.15 -2.41 3.79; C11 0.34 -2.83 2.14; H12 0.18 -3.93 2.23; C13 1.81 -2.43 2.10; H14 2.48 -3.26 2.40; C15 -1.82 1.02 2.08; H16 -1.60 -0.21 1.87; C17 -0.75 2.04 2.08; H18 0.40 1.60 2.01; C19 -0.74 3.12 3.17; H20 -0.32 4.04 2.74; H21 -1.77 3.36 3.45; C22 0.13 2.68 4.35; H23 1.18 2.93 4.13; H24 -0.13 3.26 5.26; C25 0.07 1.20 4.68; H26 0.90 0.87 5.32; C27 -1.13 0.44 4.72; H28 -1.12 -0.45 5.35; C29 -2.52 1.05 4.52; H30 -3.24 0.46 5.11; H31 -2.53 2.06 4.96; C32 -2.99 1.09 3.05; H33 -3.65 0.23 2.84; H34 -3.59 1.99 2.84; Ir(s) 0.86 0.11 0.09; Ir(s) -0.49 -2.31 0.18; Ir(s) 2.23 -2.22 0.06; Ir(s) -1.96 0.19 0.09; Ir(s) -0.52 2.53 0.04"}}, "notes": ["Ir(MeCp)(cod)* is taken as it lands from the gas, with no full bond from its Ir to the slab. A form with one may be much lower, and may be the one in which it lands on another face.", "Whatever has over nine atoms other than H is in a wider cell than the rest. Each energy is taken against its own cell's clean slab.", "Another path has a saddle in rev-vdW-DF2, at +0.25 eV from this top.", "In RPBE the reactant lies above the free molecule at this structure, so that method's rates here mean little."], "doubts": ["Some of these results are doubtful; see the notes after them."], "notes_on_the_results": {"doubts": ["Ir(cyclo[CCH2CH2CHCHCH2CH2CH])(MeCp)* has a ring that lies on the slab, and holds its Ir by only one carbon, so it's well on the way to splitting."]}, "run_times": ["a search for a fragment's poses with the learned potential PET-MAD (184 atoms): 1,918 s on 16 vCPUs (AMD EPYC).", "a search for a step's saddles with the learned potential PET-MAD (184 atoms): 1,335 s on 16 vCPUs (AMD EPYC).", "rev-vdW-DF2 search for a saddle and its ends in our DFT code, with the learned potential PET-MAD choosing the steps (184 atoms): 8,677 s on 16 vCPUs (AMD EPYC).", "rev-vdW-DF2 relaxation of a slab in our DFT code (150 atoms): 177 s on 16 vCPUs (AMD EPYC).", "a run of our DFT code that needed more memory, 2 runs (150 to 184 atoms): 260 to 346 s each on 16 vCPUs (AMD EPYC).", "rev-vdW-DF2 single point on a slab in our DFT code, with a search for lower electronic states, 2 runs (150 to 184 atoms): 962 to 1,100 s each on 32 vCPUs (AMD EPYC).", "r²SCAN+rVV10 single point on a slab in our DFT code, with a search for lower electronic states, 2 runs (150 to 184 atoms): 475 to 1,301 s each on 16 vCPUs (AMD EPYC).", "optB88-vdW single point on a slab in our DFT code, with a search for lower electronic states, 2 runs (150 to 184 atoms): 189 to 345 s each on 16 vCPUs (AMD EPYC).", "RPBE single point on a slab in our DFT code, with a search for lower electronic states, 2 runs (150 to 184 atoms): 123 to 283 s each on 16 vCPUs (AMD EPYC).", "rev-vdW-DF2 single point on a slab in our DFT code, with a search for lower electronic states (150 atoms): 111 s on 16 vCPUs (AMD EPYC).", "searches for saddles and their ends with a learned potential, and not DFT (184 atoms): 23 s on one shared H100.", "rev-vdW-DF2 force constants of an adsorbate by finite differences in our DFT code, 6 runs (184 atoms): 2,370 to 3,223 s each on 16 vCPUs (AMD EPYC)."]}